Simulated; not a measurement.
{"formula": "Bi4Ti3O12", "space_group": "I4/mmm", "property": "orbital make-up of the electronic states", "method": {"name": "r²SCAN, with Löwdin's projections of the states", "program": "our DFT code", "known_error": "In our tests on 61 crystals, our DFT code and VASP agreed within 0.05 eV on a centre and 1 point on a share nine times in ten, but another choice of orbitals often changes a share by 10 to 60% of itself, and typically moves a centre by 0.1 eV, or by 0.3 for an early metal's d and 0.7 for a metal's p."}, "notes": ["Our DFT code projects the states on free atoms' orbitals, made orthogonal by Löwdin's method, and our own script averages over energy, so counts and shares are approximate.", "A shell's centre is the mean energy of the middle 80% of its filled states, over all its element's atoms, and its marks are the means around their 10% and 90% points. Its count includes its share of the bonds, so a formally empty shell has one too.", "What a shell has below the lowest energy that is counted, as in the 2s bands of N, O and F, is left out, so its count can be short.", "Energies are from the valence-band top, and states are counted down to −12 eV, or −17 for Bi 6s. A shell may have gaps between its marks, so its centre is a mean and needn't be a level. Weight in a distant band can pull a mark far out, and the centre too.", "The shares of the highest filled and the lowest empty state are means over any states that are degenerate with them. Those within 0.3 eV can differ, since a flatter band nearby can outweigh that state.", "The rest of the states lies in shells that aren't named, such as most elements' outer s, or in no orbital, as between the atoms. Most metals' empty p shells aren't projected on, so their neighbours' counts and shares take in part of that weight.", "These states are calculated without spin–orbit coupling, which would split Bi 6p.", "The remaining notes are on the crystal's structure and ground state.", "The gap in r²SCAN is typically 20 to 30% too narrow, by our tests.", "With spin–orbit coupling a gap in r²SCAN is usually too narrow, so it needn't be nearer the real one than the gap without."], "values": {"filled_shells": {"Bi 6s": {"electrons_per_atom": 1.8, "centre_eV": -9.27, "lower_mark_eV": -10.9, "upper_mark_eV": -2.4}, "Bi 6p": {"electrons_per_atom": 1.3, "centre_eV": -4.35, "lower_mark_eV": -5.9, "upper_mark_eV": -2.2}, "Ti 3d": {"electrons_per_atom": 2.0, "centre_eV": -3.83, "lower_mark_eV": -5.4, "upper_mark_eV": -2.0}, "O 2p": {"electrons_per_atom": 4.9, "centre_eV": -3.02, "lower_mark_eV": -5.3, "upper_mark_eV": -1.1}}, "shares_within_0.3_eV_of_the_valence_band_top_percent": {"O 2p": 99, "the rest": 1}, "shares_within_0.3_eV_of_the_conduction_band_bottom_percent": {"Ti 3d": 82, "Bi 6p": 11, "O 2p": 3, "the rest": 3}, "shares_of_the_highest_filled_state_percent": {"O 2p": 99, "the rest": 1}, "shares_of_the_lowest_empty_state_percent": {"Ti 3d": 100}}, "structure": {"cell": {"a": 3.811, "c": 32.764}, "sites": [["Bi", "4e", 0, 0, 0.2886], ["Bi", "4e", 0, 0, 0.4332], ["Ti", "2a", 0, 0, 0], ["Ti", "4e", 0, 0, 0.128], ["O", "4c", 0, 0.5, 0], ["O", "4d", 0, 0.5, 0.25], ["O", "4e", 0, 0, 0.0598], ["O", "4e", 0, 0, 0.1822], ["O", "8g", 0, 0.5, 0.1156]], "relaxed_in": "r²SCAN", "starting_structure": "a calculated one from the Materials Project"}, "ground_state": {"method": "r²SCAN", "program": "our DFT code", "energy_above_hull_meV_per_atom": 58, "magnetic_order": "none"}, "notes_on_the_results": {"notes": ["The remaining notes are on the crystal's structure and ground state.", "The crystal lies 58 meV per atom above another structure of this formula, one from the Materials Project in space group Pc."]}, "run_times": {"this_property": ["Our DFT code, r²SCAN single point with density of states (19 atoms, 7×7×7 k-mesh, 15×15×15 k-mesh for the density of states): 44 s on 16 vCPUs (AMD EPYC)."]}}